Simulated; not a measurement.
{"formula": "Li3MnPdO6", "space_group": "C2", "property": "magnetocrystalline anisotropy and orbital moments", "method": {"name": "r²SCAN with spin–orbit coupling, by second variation with a local stand-in for r²SCAN's exchange–correlation kernel in the spins' response", "program": "dft", "known_error": "On 20 ferromagnetic metals in our tests, given their measured structures and orders, it had the measured easy direction for 15 and the anisotropy constant within a factor of two for 10, but another order can reverse its sign."}, "notes": ["The finest k-mesh has 3,584 points, with 68 empty bands and a smearing of 0.1 eV.", "An element's sites are numbered as they come in the structure.", "The remaining notes are on the crystal's structure and ground state.", "Without a U, r²SCAN can turn an insulating oxide or halide with moments into a metal.", "r²SCAN can give a metal moments that are too large, or that the real one lacks, and can choose the wrong order."], "values": {"anisotropy_constant_MJ_per_m3": null}, "structure": {"cell": {"a": 4.924, "b": 8.829, "c": 5.021, "beta": 107.67}, "sites": [["Li", "2a", 0, 0, 0], ["Li", "2a", 0, 0.3224, 0], ["Li", "2b", 0, 0.1598, 0.5], ["Mn", "2b", 0, 0.4983, 0.5], ["Pd", "2b", 0, 0.8221, 0.5], ["O", "4c", 0.2232, 0.6524, 0.7201], ["O", "4c", 0.233, 0.348, 0.7221], ["O", "4c", 0.2474, 0.4799, 0.2788]], "relaxed_in": "r²SCAN", "starting_structure": "a calculated one from the Open Quantum Materials Database"}, "ground_state": {"method": "r²SCAN", "program": "dft", "energy_above_hull_meV_per_atom": 113, "magnetic_order": "ferromagnetic"}, "notes_on_the_results": {"notes": ["None of the figures below is given as a value, since it is an oxide or a halide that comes out as a metal, which is often false and then spoils the anisotropy.", "Spin–orbit coupling is added to the collinear state by second variation. In r²SCAN the spin moments within atomic spheres are Mn 2.36, Pd −0.17, O1 −0.11, O2 −0.08, O3 −0.04 μB. The net spin moment gives μ₀M = 0.22 T.", "The easiest direction comes out as [1 0 −0.40]. Spins along b cost 0.187 meV per magnetic atom more, and along [0.64 0 1], the hardest, 0.293. The barrier between the first two is K = 0.289 MJ/m³, to within about 0.073 from the k-points and their smearing.", "Orbital moments within atomic spheres, in second variation, with the spins along [1 0 −0.40] and then along b, and positive where parallel to the atom's spin: Mn −0.021 and −0.021; Pd 0.040 and 0.020; O1 0.000 and 0.008; O2 0.007 and 0.002; O3 0.003 and 0.002 μB.", "The remaining notes are on the crystal's structure and ground state.", "The ground state's Fermi level lies about 0.5 eV below a gap of about 1.7 eV, with 1 hole between them for every 11 atoms."]}, "run_times": {"this_property": ["r²SCAN single point with force-theorem magnetic anisotropy, 2 runs (11 atoms, 448 k-points, spin-polarised): 1.8 min and 3.3 min (3,584-point k-mesh for the non-self-consistent bands) on 16 vCPUs (Intel Xeon).", "pymatgen, Ewald sums of magnetic dipoles: 1 s on 4 vCPUs (AMD EPYC).", "Together these used 81 vCPU-minutes."]}}